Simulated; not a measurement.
{"formula": "YOF", "space_group": "P2_1/c", "property": "point defect", "of": {"defect": "F vacancy"}, "method": {"name": "HSE06 supercell at one k-point, with the atoms held where r²SCAN left them after a search in PBEsol, and corrected for its size", "program": "VASP 6.6.1, with our DFT code for the band gap and the permittivities, and pydefect 0.10.1 for the correction", "known_error": "Seven anion vacancies' levels were 0.5 eV from measured ones on average."}, "notes": ["Charges from +1 to −3 were calculated, in a supercell of 72 atoms whose images lie 10.2 Å apart. There, at one mean-value k-point, away from Γ, VASP relaxed eleven defect structures with PBEsol, and then, with r²SCAN, the best at each charge that the defect held. A relaxation stops, often at its first step in the second functional, once it is predicted to gain under 4 meV more in the first or 8 meV in the second, and that gain is counted. One that runs out of steps may have up to 50 meV left. The size correction (after Kumagai and Oba) uses a static permittivity of 7.5 to 11.3 by axis.", "The remaining notes are on the crystal's structure and ground state.", "The gap in r²SCAN is typically 20 to 30% too narrow, by our tests."], "caution": "Some of these results are doubtful; see the notes after them.", "values": {"host_band_gap_eV": 6.66, "stable_charges": [1, 0, -1], "further_charges_may_be_stable": true, "transition_levels": [{"charges": "+1/0", "above_valence_band_eV": 4.45, "below_conduction_band_eV": 2.21}, {"charges": "0/-1", "above_valence_band_eV": 5.44, "below_conduction_band_eV": 1.22}]}, "structure": {"cell": {"a": 5.607, "b": 5.502, "c": 5.596, "beta": 99.7}, "sites": [["Y", "4e", 0.1953, 0.0245, 0.2863], ["O", "4e", 0.036, 0.7478, 0.51], ["F", "4e", 0.4468, 0.1868, 0.6422]], "relaxed_in": "r²SCAN", "starting_structure": "a calculated one from the Alexandria database"}, "ground_state": {"method": "r²SCAN", "program": "our DFT code", "energy_above_hull_meV_per_atom": 6, "magnetic_order": "none"}, "notes_on_the_results": {"notes": ["VASP then ran HSE06 on five of the defect's structures and on the perfect cell, with the atoms held. Those are the states that were stable in r²SCAN or might become so, and the hybrid hasn't tested any other charge. The valence-band top is the perfect cell's highest level, moved by r²SCAN's step from its k-point to the true top, and the gap of 6.7 eV is HSE06's by our DFT code.", "The study in r²SCAN has these doubts. A charge more negative than −1 would be unusual for this defect, and isn't counted. Whether a charge more negative than −1 is stable isn't known, since that turns on an energy that this method can't give. The hybrid ran only on its structures, so a level beside a charge of −2 isn't settled here either.", "As the Fermi level rises through the gap, the defect's charge seems to go from +1 to 0, then −1, then −2. (+1/0) lies 4.45 eV above the valence-band top and 2.21 eV below the conduction-band bottom. (0/−1) lies 5.44 eV above the valence-band top and 1.22 eV below the conduction-band bottom. (−1/−2) isn't settled, and came out 6.51 eV above the valence-band top and 0.15 eV below the conduction-band bottom.", "Counting from the valence-band top, the study from r²SCAN's energies, in the same gap, has (+1/0) at 4.30 eV; (0/−1) at 5.40 eV; (−1/−2) at 6.36 eV. Not all of that study's levels are settled.", "At a charge of +1, its 3 nearest Y (at first 2.30 to 2.41 Å away) move about 0.15 Å outwards, its nearest O (at first 2.72 Å away) moves about 0.25 Å inwards, and its nearest F (at first 2.73 Å away) moves about 0.2 Å inwards. At a charge of 0, with one unpaired electron and 79% of the atoms' spin on three Y, its 3 nearest Y (at first 2.30 to 2.41 Å away) move by under 0.05 Å on average, its nearest O (at first 2.72 Å away) moves about 0.05 Å inwards, and its nearest F (at first 2.73 Å away) moves by under 0.05 Å on average. At a charge of −1, its 3 nearest Y (at first 2.30 to 2.41 Å away) move about 0.1 Å inwards, its nearest O (at first 2.72 Å away) moves by under 0.05 Å on average, and its nearest F (at first 2.73 Å away) moves about 0.05 Å outwards. At a charge of −2, with one unpaired electron and 41% of the atoms' spin on two Y, its 3 nearest Y (at first 2.30 to 2.41 Å away) move about 0.15 Å inwards, its nearest O (at first 2.72 Å away) moves about 0.1 Å outwards, and its nearest F (at first 2.73 Å away) moves by under 0.05 Å on average.", "That near the conduction-band bottom, and at so high a charge, (−1/−2) may not lie in the gap at all, given the error of the correction for the cell's size. At a charge of −2 the defect has more electrons than its kind usually holds. The extra electrons may be trapped on the host's atoms beside it, and no run shows whether they would be lower if trapped far away.", "HSE06 often makes so wide a gap too narrow, by a few tenths of an eV or, in the widest, by over 2 eV, so levels may lie further from one edge or both than is given, and one just inside the true gap may be missed.", "The remaining notes are on the crystal's structure and ground state.", "The crystal lies 6 meV per atom above another structure of this formula, a measured one (COD 2106385) in space group R-3m."]}, "run_times": {"this_property": ["Our DFT code, r²SCAN single point (12 atoms, 60 k-points): 8 s on 4 vCPUs (AMD EPYC).", "Our DFT code, HSE06 single point with band energies (12 atoms, 36 k-points, bands at 5 k-points): 42 s on 16 vCPUs (AMD EPYC).", "Our DFT code, r²SCAN single point with band energies (12 atoms, 126 k-points, bands at 4 k-points): 10 s on 4 vCPUs (AMD EPYC).", "Our DFT code, r²SCAN DFPT Γ-point phonons, permittivity and Born charges with their ground state (12 atoms, 60 k-points, further k-points of its own for the field's response): 19 s on 16 vCPUs (AMD EPYC).", "pydefect, finite-size charge corrections, 16 runs: 2 to 3 s each on 4 vCPUs (AMD EPYC), summing to 47 s.", "Its runs, timed or not, include those on the perfect crystal, and the semilocal search for the defect's structures."]}}